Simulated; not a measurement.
{"formula": "Ga3O3(PO4)", "space_group": "R3m", "property": "second-order optical susceptibility", "method": {"name": "r²SCAN perturbation theory to third order, for the electrons at low frequency with the ions held", "program": "The DFT code, with our own scripts for the figures over directions", "known_error": "In our tests on 17 crystals with gaps over 1.5 eV in r²SCAN, a main entry was typically 15% from the one measured with infrared light and at worst 3 times it, in NaNO₂, and small entries were far rougher."}, "notes": ["The response has local fields but no excitons, and keeps r²SCAN's own gap, which is about 4.2 eV on its k-mesh, though a mesh can miss the band edges.", "d is half of χ⁽²⁾, in Voigt's notation with x along a and z along c. Symmetry, and Kleinman's at low frequency, gives the entries that aren't listed, and all change sign in the inverted crystal.", "A powder's d is Kurtz and Perry's root mean square over orientations, which ignores phase matching. The largest d is a size, without its sign.", "Miller's ratio is the powder's d over the cube of the mean linear susceptibility.", "A direction in square brackets is a lattice vector's.", "The remaining notes are on the crystal's structure and ground state.", "The gap in r²SCAN is typically 20 to 30% too narrow, by our tests."], "values": {"powder_d_pm_per_V": 0.26, "largest_d_with_pump_and_harmonic_polarised_alike_pm_per_V": 0.34, "light_polarised_for_that_d": "along [1 −1 1]", "d_pm_per_V": {"d33": 0.28, "d31": -0.25, "d22": -0.14}, "refractive_indices_for_light_polarised": {"across c": 1.786, "along c": 1.801}, "miller_ratio_pm_per_V": 0.024}, "structure": {"cell": {"a": 7.904, "c": 6.739}, "sites": [["Ga", "9b", 0.1299, 0.8701, 0], ["P", "3a", 0, 0, 0.5894], ["O", "3a", 0, 0, 0.8238], ["O", "9b", 0.207, 0.793, 0.772], ["O", "9b", 0.2265, 0.7735, 0.1965]], "relaxed_in": "r²SCAN", "starting_structure": "a measured one from the Crystallography Open Database"}, "ground_state": {"method": "r²SCAN", "program": "dft", "energy_above_hull_meV_per_atom": 0, "magnetic_order": "none"}, "run_times": {"this_property": ["r²SCAN DFPT Raman tensors and χ⁽²⁾ with their ground state (11 atoms, 3×3×3 k-mesh, 5×5×5 k-mesh for the density and further k-points of its own for the field's response): 29 s on 16 vCPUs (AMD EPYC)."]}}